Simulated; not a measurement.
{"material": "amorphous Al₀.₇Zr₀.₃O₁.₂N₀.₃ on 4H-SiC", "family": "amorphous insulators on GaN and silicon carbide", "design": {"channel": "4H-SiC", "host": "Al", "guest": "Zr", "share": 0.3, "nitrogen": 0.2}, "what": "one periodic stack of amorphous Al₀.₇Zr₀.₃O₁.₂N₀.₃ and 4H-SiC(0001), with two interfaces", "formula": "Al31Zr13C120H24N15O62Si120", "method": "Quenched from the melt with the learned potential PET-MAD, and partly relaxed in r²SCAN with the channel's inner planes held. The barriers use this stack's line-up, HSE06 edges for the channel, and dielectric-dependent PBE0 edges for the vibrating glass. The channel is two mirrored halves, whose backs are capped with hydrogen and face each other across a gap.", "check_against_measurements": {"summary": "Barriers for holes were compared with 18 photoemission values from three groups, mostly of simple oxides on GaN. A change of insulator within one group's values was 0.63 eV off, against 1.03 eV for predicting no change, but among the metal oxides alone it was hardly better than predicting no change. Barriers for electrons failed the same check (1.6 eV off, no better than no change), and oxynitrides, the interface's own dipole and the other properties are unchecked.", "properties": {"barrier for holes": {"bar": "missed, with an error in a change of 0.63 eV, where 0.5 was allowed and predicting no change gives 1.03", "least_change_taken_as_resolved": "0.65 eV"}}, "failed": {"barrier for electrons": "an error in a change of 1.63 eV, against a bar of 0.50 and 1.60 for predicting no change"}}, "known_limit": "Against 12 measured cases on GaN and SiC, ten of this method's conduction edges were within about 0.8 eV, as often high as low. MgO's was about 3 eV too low, and that of an oxide of Al and Ti 1.5 eV too high. So a change in the barrier for electrons between insulators was no better than predicting none.", "caveats": ["By our own rule, a cell is partly crystallised if its cations' strongest Bragg peak is over half a perfect crystal's. Glassy ones have 0.15 to 0.4 of it, and some lie between.", "The hybrid's gaps of these glasses can miss those of real films by about 2 eV either way. Silica's is 9.9 eV against a measured 8.9 (Afanas'ev and Stesmans, 2000), and MgO's barriers on GaN are 2.3 eV for holes and 0.1 for electrons, against a measured 1.2 and 2.8 (Supardan and colleagues, 2019)."], "against_photoemission": "This very pair wasn't compared. In the check's Al₂O₃ on 4H-SiC, the insulator's conduction edge over the channel's valence edge is 0.82 eV below one group's measured value, and the barrier for holes is 0.71 eV above one group's measured value. Nitrogen moves the valence edge, and this design may miss by another amount.", "quench_ps": 13.8, "partly_crystallised": false, "strongest_bragg_peak_of_the_cations": 0.172, "barriers_ev": {"electrons": 0.426, "holes": 1.617}, "r2scan_gap_at_one_k_point_ev": 2.702, "largest_force_left_ev_angstrom": 0.047, "structure_from_learned_potential": {"lattice_angstrom": [[9.228, 5.328, 0.0], [-9.228, 5.328, 0.0], [0.0, 0.0, 45.067]], "sites_fractional": [["Si", 0.002, 0.4996, 0.6088], ["Si", 0.1728, 0.8369, 0.6091], ["Si", 0.0023, 0.002, 0.608], ["Si", 0.1656, 0.3345, 0.6041], ["Si", 0.3311, 0.6671, 0.6076], ["Si", 0.3374, 0.1727, 0.6101], ["Si", 0.5001, 0.5058, 0.6084], ["Si", 0.6643, 0.8319, 0.6104], ["Si", 0.5034, 0.0125, 0.611], ["Si", 0.6742, 0.3415, 0.606], ["Si", 0.8392, 0.6701, 0.6078], ["Si", 0.8362, 0.1685, 0.6086], ["C", 0.1664, 0.6668, 0.5943], ["C", 0.3366, 0.006, 0.5951], ["C", 0.1692, 0.1679, 0.594], ["C", 0.3346, 0.5034, 0.5931], ["C", 0.5006, 0.8386, 0.5968], ["C", 0.5035, 0.3396, 0.5945], ["C", 0.6681, 0.6694, 0.595], ["C", 0.8314, 0.9988, 0.5954], ["C", 0.6709, 0.1707, 0.5945], ["C", 0.84, 0.5049, 0.5935], ["C", 0.0051, 0.8369, 0.5943], ["C", 0.999, 0.3341, 0.5932], ["Si", 0.1662, 0.6665, 0.5523], ["Si", 0.3341, 0.0014, 0.553], ["Si", 0.1673, 0.1659, 0.5521], ["Si", 0.334, 0.5009, 0.5516], ["Si", 0.5003, 0.835, 0.5532], ["Si", 0.5004, 0.3346, 0.5524], ["Si", 0.6667, 0.6671, 0.5526], ["Si", 0.8322, 0.9991, 0.5528], ["Si", 0.667, 0.1667, 0.5525], ["Si", 0.8349, 0.501, 0.5519], ["Si", 0.0013, 0.8342, 0.5525], ["Si", 0.999, 0.3335, 0.5517], ["C", 0.1667, 0.5, 0.5384], ["C", 0.3333, 0.8333, 0.5384], ["C", 0.1667, 1.0, 0.5384], ["C", 0.3333, 0.3333, 0.5384], ["C", 0.5, 0.6667, 0.5384], ["C", 0.5, 0.1667, 0.5384], ["C", 0.6667, 0.5, 0.5384], ["C", 0.8333, 0.8333, 0.5384], ["C", 0.6667, 1.0, 0.5384], ["C", 0.8333, 0.3333, 0.5384], ["C", 0.0, 0.6667, 0.5384], ["C", 0.0, 0.1667, 0.5384], ["Si", 0.1667, 0.5, 0.4963], ["Si", 0.3333, 0.8333, 0.4963], ["Si", 0.1667, 1.0, 0.4963], ["Si", 0.3333, 0.3333, 0.4963], ["Si", 0.5, 0.6667, 0.4963], ["Si", 0.5, 0.1667, 0.4963], ["Si", 0.6667, 0.5, 0.4963], ["Si", 0.8333, 0.8333, 0.4963], ["Si", 0.6667, 1.0, 0.4963], ["Si", 0.8333, 0.3333, 0.4963], ["Si", 0.0, 0.6667, 0.4963], ["Si", 0.0, 0.1667, 0.4963], ["C", 0.1667, 0.6667, 0.4823], ["C", 0.3333, 0.0, 0.4823], ["C", 0.1667, 0.1667, 0.4823], ["C", 0.3333, 0.5, 0.4823], ["C", 0.5, 0.8333, 0.4823], ["C", 0.5, 0.3333, 0.4823], ["C", 0.6667, 0.6667, 0.4823], ["C", 0.8333, 0.0, 0.4823], ["C", 0.6667, 0.1667, 0.4823], ["C", 0.8333, 0.5, 0.4823], ["C", 0.0, 0.8333, 0.4823], ["C", 0.0, 0.3333, 0.4823], ["Si", 0.1667, 0.6667, 0.4405], ["Si", 0.3333, 0.0, 0.4405], ["Si", 0.1667, 0.1667, 0.4405], ["Si", 0.3333, 0.5, 0.4405], ["Si", 0.5, 0.8333, 0.4405], ["Si", 0.5, 0.3333, 0.4405], ["Si", 0.6667, 0.6667, 0.4405], ["Si", 0.8333, 0.0, 0.4405], ["Si", 0.6667, 0.1667, 0.4405], ["Si", 0.8333, 0.5, 0.4405], ["Si", 0.0, 0.8333, 0.4405], ["Si", 0.0, 0.3333, 0.4405], ["C", 1.0, 0.5, 0.4266], ["C", 0.1667, 0.8333, 0.4266], ["C", 0.0, 0.0, 0.4266], ["C", 0.1667, 0.3333, 0.4266], ["C", 0.3333, 0.6667, 0.4266], ["C", 0.3333, 0.1667, 0.4266], ["C", 0.5, 0.5, 0.4266], ["C", 0.6667, 0.8333, 0.4266], ["C", 0.5, 1.0, 0.4266], ["C", 0.6667, 0.3333, 0.4266], ["C", 0.8333, 0.6667, 0.4266], ["C", 0.8333, 0.1667, 0.4266], ["Si", 1.0, 0.5, 0.3846], ["Si", 0.1667, 0.8333, 0.3846], ["Si", 0.0, 0.0, 0.3846], ["Si", 0.1667, 0.3333, 0.3846], ["Si", 0.3333, 0.6667, 0.3846], ["Si", 0.3333, 0.1667, 0.3846], ["Si", 0.5, 0.5, 0.3846], ["Si", 0.6667, 0.8333, 0.3846], ["Si", 0.5, 1.0, 0.3846], ["Si", 0.6667, 0.3333, 0.3846], ["Si", 0.8333, 0.6667, 0.3846], ["Si", 0.8333, 0.1667, 0.3846], ["C", 0.1667, 0.6667, 0.3706], ["C", 0.3333, 0.0, 0.3706], ["C", 0.1667, 0.1667, 0.3706], ["C", 0.3333, 0.5, 0.3706], ["C", 0.5, 0.8333, 0.3706], ["C", 0.5, 0.3333, 0.3706], ["C", 0.6667, 0.6667, 0.3706], ["C", 0.8333, 0.0, 0.3706], ["C", 0.6667, 0.1667, 0.3706], ["C", 0.8333, 0.5, 0.3706], ["C", 0.0, 0.8333, 0.3706], ["C", 0.0, 0.3333, 0.3706], ["H", 0.1667, 0.6667, 0.3469], ["H", 0.3333, 0.0, 0.3469], ["H", 0.1667, 0.1667, 0.3469], ["H", 0.3333, 0.5, 0.3469], ["H", 0.5, 0.8333, 0.3469], ["H", 0.5, 0.3333, 0.3469], ["H", 0.6667, 0.6667, 0.3469], ["H", 0.8333, 0.0, 0.3469], ["H", 0.6667, 0.1667, 0.3469], ["H", 0.8333, 0.5, 0.3469], ["H", 0.0, 0.8333, 0.3469], ["H", 0.0, 0.3333, 0.3469], ["Si", 0.996, 0.4996, 0.9988], ["Si", 0.1663, 0.8373, 1.0], ["Si", 0.9999, 0.0029, 0.9972], ["Si", 0.164, 0.3366, 0.9986], ["Si", 0.3316, 0.6636, 0.001], ["Si", 0.337, 0.1704, 0.0017], ["Si", 0.4999, 0.5024, 0.0028], ["Si", 0.6668, 0.8368, 0.0004], ["Si", 0.4921, 0.9921, 0.9969], ["Si", 0.6662, 0.3387, 0.9992], ["Si", 0.8336, 0.669, 0.0017], ["Si", 0.8318, 0.1671, 0.9992], ["C", 0.1645, 0.6666, 0.0125], ["C", 0.3331, 0.0009, 0.0141], ["C", 0.1664, 0.1692, 0.0127], ["C", 0.3311, 0.4988, 0.0148], ["C", 0.498, 0.8326, 0.0141], ["C", 0.5018, 0.3369, 0.0151], ["C", 0.6673, 0.6696, 0.0148], ["C", 0.8342, 0.0026, 0.0135], ["C", 0.6623, 0.166, 0.0113], ["C", 0.8334, 0.5015, 0.0141], ["C", 0.9996, 0.8367, 0.0138], ["C", 0.9975, 0.3348, 0.0134], ["Si", 0.1661, 0.6666, 0.0554], ["Si", 0.3336, 0.9999, 0.0558], ["Si", 0.1659, 0.1669, 0.0552], ["Si", 0.3324, 0.4994, 0.0563], ["Si", 0.4998, 0.8339, 0.0557], ["Si", 0.5006, 0.3337, 0.0565], ["Si", 0.6669, 0.6676, 0.0564], ["Si", 0.8341, 0.0007, 0.0554], ["Si", 0.6656, 0.1662, 0.0546], ["Si", 0.8336, 0.4999, 0.0559], ["Si", 0.0002, 0.8347, 0.0557], ["Si", 0.9995, 0.3335, 0.0554], ["C", 0.1667, 0.5, 0.0697], ["C", 0.3333, 0.8333, 0.0697], ["C", 0.1667, 1.0, 0.0697], ["C", 0.3333, 0.3333, 0.0697], ["C", 0.5, 0.6667, 0.0697], ["C", 0.5, 0.1667, 0.0697], ["C", 0.6667, 0.5, 0.0697], ["C", 0.8333, 0.8333, 0.0697], ["C", 0.6667, 1.0, 0.0697], ["C", 0.8333, 0.3333, 0.0697], ["C", 0.0, 0.6667, 0.0697], ["C", 0.0, 0.1667, 0.0697], ["Si", 0.1667, 0.5, 0.1117], ["Si", 0.3333, 0.8333, 0.1117], ["Si", 0.1667, 1.0, 0.1117], ["Si", 0.3333, 0.3333, 0.1117], ["Si", 0.5, 0.6667, 0.1117], ["Si", 0.5, 0.1667, 0.1117], ["Si", 0.6667, 0.5, 0.1117], ["Si", 0.8333, 0.8333, 0.1117], ["Si", 0.6667, 1.0, 0.1117], ["Si", 0.8333, 0.3333, 0.1117], ["Si", 0.0, 0.6667, 0.1117], ["Si", 0.0, 0.1667, 0.1117], ["C", 0.1667, 0.6667, 0.1257], ["C", 0.3333, 0.0, 0.1257], ["C", 0.1667, 0.1667, 0.1257], ["C", 0.3333, 0.5, 0.1257], ["C", 0.5, 0.8333, 0.1257], ["C", 0.5, 0.3333, 0.1257], ["C", 0.6667, 0.6667, 0.1257], ["C", 0.8333, 0.0, 0.1257], ["C", 0.6667, 0.1667, 0.1257], ["C", 0.8333, 0.5, 0.1257], ["C", 0.0, 0.8333, 0.1257], ["C", 0.0, 0.3333, 0.1257], ["Si", 0.1667, 0.6667, 0.1676], ["Si", 0.3333, 0.0, 0.1676], ["Si", 0.1667, 0.1667, 0.1676], ["Si", 0.3333, 0.5, 0.1676], ["Si", 0.5, 0.8333, 0.1676], ["Si", 0.5, 0.3333, 0.1676], ["Si", 0.6667, 0.6667, 0.1676], ["Si", 0.8333, 0.0, 0.1676], ["Si", 0.6667, 0.1667, 0.1676], ["Si", 0.8333, 0.5, 0.1676], ["Si", 0.0, 0.8333, 0.1676], ["Si", 0.0, 0.3333, 0.1676], ["C", 1.0, 0.5, 0.1815], ["C", 0.1667, 0.8333, 0.1815], ["C", 0.0, 0.0, 0.1815], ["C", 0.1667, 0.3333, 0.1815], ["C", 0.3333, 0.6667, 0.1815], ["C", 0.3333, 0.1667, 0.1815], ["C", 0.5, 0.5, 0.1815], ["C", 0.6667, 0.8333, 0.1815], ["C", 0.5, 1.0, 0.1815], ["C", 0.6667, 0.3333, 0.1815], ["C", 0.8333, 0.6667, 0.1815], ["C", 0.8333, 0.1667, 0.1815], ["Si", 1.0, 0.5, 0.2235], ["Si", 0.1667, 0.8333, 0.2235], ["Si", 0.0, 0.0, 0.2235], ["Si", 0.1667, 0.3333, 0.2235], ["Si", 0.3333, 0.6667, 0.2235], ["Si", 0.3333, 0.1667, 0.2235], ["Si", 0.5, 0.5, 0.2235], ["Si", 0.6667, 0.8333, 0.2235], ["Si", 0.5, 1.0, 0.2235], ["Si", 0.6667, 0.3333, 0.2235], ["Si", 0.8333, 0.6667, 0.2235], ["Si", 0.8333, 0.1667, 0.2235], ["C", 0.1667, 0.6667, 0.2375], ["C", 0.3333, 0.0, 0.2375], ["C", 0.1667, 0.1667, 0.2375], ["C", 0.3333, 0.5, 0.2375], ["C", 0.5, 0.8333, 0.2375], ["C", 0.5, 0.3333, 0.2375], ["C", 0.6667, 0.6667, 0.2375], ["C", 0.8333, 0.0, 0.2375], ["C", 0.6667, 0.1667, 0.2375], ["C", 0.8333, 0.5, 0.2375], ["C", 0.0, 0.8333, 0.2375], ["C", 0.0, 0.3333, 0.2375], ["H", 0.1667, 0.6667, 0.2612], ["H", 0.3333, 0.0, 0.2612], ["H", 0.1667, 0.1667, 0.2612], ["H", 0.3333, 0.5, 0.2612], ["H", 0.5, 0.8333, 0.2612], ["H", 0.5, 0.3333, 0.2612], ["H", 0.6667, 0.6667, 0.2612], ["H", 0.8333, 0.0, 0.2612], ["H", 0.6667, 0.1667, 0.2612], ["H", 0.8333, 0.5, 0.2612], ["H", 0.0, 0.8333, 0.2612], ["H", 0.0, 0.3333, 0.2612], ["O", 0.8578, 0.1773, 0.6452], ["Zr", 0.3556, 0.185, 0.7783], ["O", 0.6403, 0.9436, 0.814], ["Al", 0.2238, 0.7264, 0.6696], ["N", 0.4952, 0.1903, 0.914], ["N", 0.1957, 0.0203, 0.9182], ["Zr", 0.8597, 0.8372, 0.6709], ["Al", 0.5105, 0.3429, 0.9381], ["N", 0.4786, 0.841, 0.7581], ["Al", 0.4092, 0.7059, 0.7282], ["Zr", 0.0097, 0.296, 0.6738], ["N", 0.6614, 0.8309, 0.9624], ["Al", 0.9699, 0.3272, 0.9399], ["Al", 0.6827, 0.6931, 0.722], ["N", 0.1624, 0.3503, 0.9603], ["O", 0.8908, 0.9202, 0.8079], ["O", 0.9786, 0.7323, 0.8059], ["Al", 0.4877, 0.8045, 0.9467], ["Zr", 0.5342, 0.0437, 0.8327], ["Al", 0.5859, 0.5633, 0.7801], ["N", 0.3574, 0.2016, 0.648], ["O", 0.4652, 0.3111, 0.8151], ["O", 0.7093, 0.5236, 0.7988], ["Al", 0.6787, 0.6767, 0.9454], ["O", 0.3726, 0.8319, 0.8196], ["Al", 0.9704, 0.7339, 0.8768], ["O", 0.3405, 0.6483, 0.9642], ["N", 0.2032, 0.0099, 0.7986], ["O", 0.6509, 0.8075, 0.6482], ["Zr", 0.8188, 0.0063, 0.9284], ["O", 0.3714, 0.7572, 0.6935], ["Zr", 0.179, 0.8322, 0.8262], ["O", 0.8337, 0.3633, 0.9163], ["Al", 0.5506, 0.0386, 0.7581], ["O", 0.828, 0.6664, 0.9645], ["O", 0.1901, 0.8298, 0.6446], ["O", 0.9197, 0.0988, 0.8494], ["O", 0.6055, 0.3258, 0.6937], ["O", 0.2033, 0.2172, 0.862], ["O", 0.9884, 0.7307, 0.7538], ["O", 0.6579, 0.52, 0.9217], ["O", 0.0699, 0.6642, 0.6936], ["O", 0.242, 0.3542, 0.6918], ["O", 0.3416, 0.3375, 0.9226], ["O", 0.6699, 0.8038, 0.8585], ["Zr", 0.914, 0.5433, 0.784], ["Al", 0.4814, 0.7823, 0.7968], ["Al", 0.0373, 0.5094, 0.843], ["N", 0.4974, 0.609, 0.7078], ["Zr", 0.6191, 0.6451, 0.884], ["O", 0.8428, 0.1715, 0.9624], ["Zr", 0.1947, 0.4589, 0.7843], ["O", 0.973, 0.4855, 0.9617], ["Al", 0.3208, 0.3424, 0.6587], ["O", 0.3649, 0.1826, 0.9654], ["N", 0.4627, 0.9577, 0.9593], ["O", 0.6848, 0.3496, 0.6426], ["O", 0.0945, 0.4069, 0.86], ["O", 0.254, 0.2216, 0.7395], ["O", 0.3254, 0.6598, 0.6447], ["O", 0.8625, 0.4359, 0.8262], ["Al", 0.8341, 0.5177, 0.9367], ["Al", 0.048, 0.239, 0.8735], ["O", 0.9538, 0.9902, 0.7525], ["O", 0.9928, 0.9978, 0.6442], ["Al", 0.5247, 0.2104, 0.6614], ["O", 0.2815, 0.5212, 0.7438], ["N", 0.208, 0.2909, 0.8027], ["O", 0.4715, 0.5127, 0.6457], ["O", 0.6843, 0.051, 0.9061], ["Al", 0.3765, 0.4109, 0.8265], ["O", 0.966, 0.7019, 0.9163], ["Zr", 0.8349, 0.5118, 0.6744], ["O", 0.7457, 0.8725, 0.7076], ["Zr", 0.0894, 0.0801, 0.8249], ["O", 0.5311, 0.1151, 0.7936], ["N", 0.0039, 0.0057, 0.9587], ["O", 0.504, 0.5088, 0.9654], ["Zr", 0.3157, 0.1316, 0.8843], ["N", 0.0072, 0.2014, 0.9131], ["O", 0.0544, 0.9311, 0.7026], ["Al", 0.0031, 0.7533, 0.7155], ["O", 0.6433, 0.2315, 0.8603], ["O", 0.9911, 0.3982, 0.7654], ["O", 0.5148, 0.0498, 0.6466], ["O", 0.741, 0.1197, 0.7439], ["O", 0.4765, 0.6534, 0.9196], ["Al", 0.9172, 0.8298, 0.7765], ["O", 0.1658, 0.3335, 0.6406], ["Al", 0.8256, 0.0195, 0.7315], ["Al", 0.6686, 0.2085, 0.9012], ["O", 0.0806, 0.6723, 0.8604], ["O", 0.0016, 0.4864, 0.646], ["O", 0.478, 0.1478, 0.743], ["O", 0.3516, 0.0086, 0.8544], ["O", 0.7851, 0.6081, 0.8655], ["O", 0.1252, 0.5841, 0.8073], ["Al", 0.3532, 0.4205, 0.7244], ["O", 0.5084, 0.4248, 0.7502], ["O", 0.9021, 0.363, 0.7003], ["O", 0.7769, 0.8038, 0.9143], ["O", 0.7213, 0.7195, 0.7614], ["N", 0.8108, 0.653, 0.703], ["Al", 0.3632, 0.0411, 0.9415], ["O", 0.067, 0.9076, 0.857], ["O", 0.1656, 0.8507, 0.9639], ["N", 0.4426, 0.5852, 0.8008], ["O", 0.496, 0.4664, 0.8584], ["O", 0.7617, 0.3991, 0.7496], ["N", 0.8434, 0.6682, 0.6454], ["Al", 0.091, 0.0856, 0.7239], ["Al", 0.5921, 0.3309, 0.732], ["Al", 0.7787, 0.9377, 0.8338], ["O", 0.6671, 0.368, 0.9631], ["Al", 0.8588, 0.3134, 0.7378], ["O", 0.9739, 0.15, 0.7086], ["Al", 0.0445, 0.8668, 0.9391], ["Al", 0.1506, 0.1855, 0.9369], ["Zr", 0.6718, 0.426, 0.8393], ["Al", 0.345, 0.4916, 0.9431], ["Al", 0.4774, 0.6788, 0.6692]]}, "structure_after_r2scan": {"lattice_angstrom": [[9.228, 5.328, 0.0], [-9.228, 5.328, 0.0], [0.0, 0.0, 45.067]], "sites_fractional": [["Si", 0.0037, 0.4995, 0.6087], ["Si", 0.1714, 0.8325, 0.6095], ["Si", 0.9994, 0.9981, 0.6086], ["Si", 0.1643, 0.3315, 0.6047], ["Si", 0.3307, 0.6643, 0.6069], ["Si", 0.336, 0.1681, 0.6098], ["Si", 0.4975, 0.501, 0.6083], ["Si", 0.6615, 0.8276, 0.6105], ["Si", 0.5022, 0.0075, 0.6106], ["Si", 0.6724, 0.3373, 0.6061], ["Si", 0.8366, 0.6659, 0.6081], ["Si", 0.835, 0.1661, 0.6084], ["C", 0.1666, 0.6652, 0.5938], ["C", 0.3349, 0.0015, 0.5951], ["C", 0.1669, 0.1645, 0.5943], ["C", 0.333, 0.4997, 0.593], ["C", 0.4999, 0.8355, 0.5964], ["C", 0.5023, 0.3362, 0.5944], ["C", 0.6662, 0.6658, 0.5951], ["C", 0.8297, 0.9959, 0.5956], ["C", 0.6695, 0.1676, 0.5943], ["C", 0.8388, 0.5016, 0.5938], ["C", 0.0036, 0.834, 0.5948], ["C", 0.9987, 0.3325, 0.5935], ["Si", 0.1662, 0.6662, 0.5522], ["Si", 0.3335, 0.0004, 0.553], ["Si", 0.1668, 0.1652, 0.5523], ["Si", 0.3336, 0.5001, 0.5516], ["Si", 0.5004, 0.8346, 0.5531], ["Si", 0.5002, 0.334, 0.5524], ["Si", 0.6664, 0.6664, 0.5527], ["Si", 0.8318, 0.9985, 0.5529], ["Si", 0.667, 0.1662, 0.5524], ["Si", 0.8348, 0.5005, 0.5521], ["Si", 0.0012, 0.8337, 0.5528], ["Si", 0.9992, 0.3334, 0.5519], ["C", 0.1667, 0.5, 0.5384], ["C", 0.3333, 0.8333, 0.5384], ["C", 0.1667, 1.0, 0.5384], ["C", 0.3333, 0.3333, 0.5384], ["C", 0.5, 0.6667, 0.5384], ["C", 0.5, 0.1667, 0.5384], ["C", 0.6667, 0.5, 0.5384], ["C", 0.8333, 0.8333, 0.5384], ["C", 0.6667, 1.0, 0.5384], ["C", 0.8333, 0.3333, 0.5384], ["C", 0.0, 0.6667, 0.5384], ["C", 0.0, 0.1667, 0.5384], ["Si", 0.1667, 0.5, 0.4963], ["Si", 0.3333, 0.8333, 0.4963], ["Si", 0.1667, 1.0, 0.4963], ["Si", 0.3333, 0.3333, 0.4963], ["Si", 0.5, 0.6667, 0.4963], ["Si", 0.5, 0.1667, 0.4963], ["Si", 0.6667, 0.5, 0.4963], ["Si", 0.8333, 0.8333, 0.4963], ["Si", 0.6667, 1.0, 0.4963], ["Si", 0.8333, 0.3333, 0.4963], ["Si", 0.0, 0.6667, 0.4963], ["Si", 0.0, 0.1667, 0.4963], ["C", 0.1667, 0.6667, 0.4823], ["C", 0.3333, 0.0, 0.4823], ["C", 0.1667, 0.1667, 0.4823], ["C", 0.3333, 0.5, 0.4823], ["C", 0.5, 0.8333, 0.4823], ["C", 0.5, 0.3333, 0.4823], ["C", 0.6667, 0.6667, 0.4823], ["C", 0.8333, 0.0, 0.4823], ["C", 0.6667, 0.1667, 0.4823], ["C", 0.8333, 0.5, 0.4823], ["C", 0.0, 0.8333, 0.4823], ["C", 0.0, 0.3333, 0.4823], ["Si", 0.1667, 0.6667, 0.4405], ["Si", 0.3333, 0.0, 0.4405], ["Si", 0.1667, 0.1667, 0.4405], ["Si", 0.3333, 0.5, 0.4405], ["Si", 0.5, 0.8333, 0.4405], ["Si", 0.5, 0.3333, 0.4405], ["Si", 0.6667, 0.6667, 0.4405], ["Si", 0.8333, 0.0, 0.4405], ["Si", 0.6667, 0.1667, 0.4405], ["Si", 0.8333, 0.5, 0.4405], ["Si", 0.0, 0.8333, 0.4405], ["Si", 0.0, 0.3333, 0.4405], ["C", 1.0, 0.5, 0.4266], ["C", 0.1667, 0.8333, 0.4266], ["C", 0.0, 0.0, 0.4266], ["C", 0.1667, 0.3333, 0.4266], ["C", 0.3333, 0.6667, 0.4266], ["C", 0.3333, 0.1667, 0.4266], ["C", 0.5, 0.5, 0.4266], ["C", 0.6667, 0.8333, 0.4266], ["C", 0.5, 1.0, 0.4266], ["C", 0.6667, 0.3333, 0.4266], ["C", 0.8333, 0.6667, 0.4266], ["C", 0.8333, 0.1667, 0.4266], ["Si", 1.0, 0.5, 0.3846], ["Si", 0.1667, 0.8333, 0.3846], ["Si", 0.0, 0.0, 0.3846], ["Si", 0.1667, 0.3333, 0.3846], ["Si", 0.3333, 0.6667, 0.3846], ["Si", 0.3333, 0.1667, 0.3846], ["Si", 0.5, 0.5, 0.3846], ["Si", 0.6667, 0.8333, 0.3846], ["Si", 0.5, 1.0, 0.3846], ["Si", 0.6667, 0.3333, 0.3846], ["Si", 0.8333, 0.6667, 0.3846], ["Si", 0.8333, 0.1667, 0.3846], ["C", 0.1667, 0.6667, 0.3706], ["C", 0.3333, 0.0, 0.3706], ["C", 0.1667, 0.1667, 0.3706], ["C", 0.3333, 0.5, 0.3706], ["C", 0.5, 0.8333, 0.3706], ["C", 0.5, 0.3333, 0.3706], ["C", 0.6667, 0.6667, 0.3706], ["C", 0.8333, 0.0, 0.3706], ["C", 0.6667, 0.1667, 0.3706], ["C", 0.8333, 0.5, 0.3706], ["C", 0.0, 0.8333, 0.3706], ["C", 0.0, 0.3333, 0.3706], ["H", 0.1667, 0.6667, 0.3469], ["H", 0.3333, 0.0, 0.3469], ["H", 0.1667, 0.1667, 0.3469], ["H", 0.3333, 0.5, 0.3469], ["H", 0.5, 0.8333, 0.3469], ["H", 0.5, 0.3333, 0.3469], ["H", 0.6667, 0.6667, 0.3469], ["H", 0.8333, 0.0, 0.3469], ["H", 0.6667, 0.1667, 0.3469], ["H", 0.8333, 0.5, 0.3469], ["H", 0.0, 0.8333, 0.3469], ["H", 0.0, 0.3333, 0.3469], ["Si", 0.995, 0.4973, 0.9989], ["Si", 0.1665, 0.8362, 0.9998], ["Si", 0.9992, 0.0003, 0.9969], ["Si", 0.1633, 0.3348, 0.9984], ["Si", 0.3313, 0.6622, 0.0009], ["Si", 0.3362, 0.1685, 0.0018], ["Si", 0.499, 0.5, 0.0028], ["Si", 0.6661, 0.8345, 0.0002], ["Si", 0.4921, 0.9904, 0.9969], ["Si", 0.6657, 0.3364, 0.9995], ["Si", 0.8331, 0.6663, 0.0017], ["Si", 0.8313, 0.1652, 0.9992], ["C", 0.1642, 0.6655, 0.0122], ["C", 0.333, 0.9996, 0.0141], ["C", 0.1658, 0.1674, 0.0125], ["C", 0.3305, 0.4973, 0.0147], ["C", 0.4978, 0.8308, 0.014], ["C", 0.5009, 0.3348, 0.0151], ["C", 0.6667, 0.6674, 0.0146], ["C", 0.8338, 0.0008, 0.0133], ["C", 0.6623, 0.1644, 0.0113], ["C", 0.8329, 0.4998, 0.0142], ["C", 0.9991, 0.8344, 0.0135], ["C", 0.9971, 0.333, 0.0134], ["Si", 0.1659, 0.6663, 0.0553], ["Si", 0.3336, 0.9997, 0.0557], ["Si", 0.1658, 0.1665, 0.0551], ["Si", 0.3324, 0.499, 0.0563], ["Si", 0.4997, 0.8334, 0.0557], ["Si", 0.5004, 0.3335, 0.0565], ["Si", 0.6668, 0.6671, 0.0563], ["Si", 0.8338, 0.0003, 0.0553], ["Si", 0.6654, 0.1658, 0.0547], ["Si", 0.8335, 0.4996, 0.056], ["Si", 0.0001, 0.8342, 0.0556], ["Si", 0.9994, 0.3332, 0.0554], ["C", 0.1667, 0.5, 0.0697], ["C", 0.3333, 0.8333, 0.0697], ["C", 0.1667, 1.0, 0.0697], ["C", 0.3333, 0.3333, 0.0697], ["C", 0.5, 0.6667, 0.0697], ["C", 0.5, 0.1667, 0.0697], ["C", 0.6667, 0.5, 0.0697], ["C", 0.8333, 0.8333, 0.0697], ["C", 0.6667, 1.0, 0.0697], ["C", 0.8333, 0.3333, 0.0697], ["C", 0.0, 0.6667, 0.0697], ["C", 0.0, 0.1667, 0.0697], ["Si", 0.1667, 0.5, 0.1117], ["Si", 0.3333, 0.8333, 0.1117], ["Si", 0.1667, 1.0, 0.1117], ["Si", 0.3333, 0.3333, 0.1117], ["Si", 0.5, 0.6667, 0.1117], ["Si", 0.5, 0.1667, 0.1117], ["Si", 0.6667, 0.5, 0.1117], ["Si", 0.8333, 0.8333, 0.1117], ["Si", 0.6667, 1.0, 0.1117], ["Si", 0.8333, 0.3333, 0.1117], ["Si", 0.0, 0.6667, 0.1117], ["Si", 0.0, 0.1667, 0.1117], ["C", 0.1667, 0.6667, 0.1257], ["C", 0.3333, 0.0, 0.1257], ["C", 0.1667, 0.1667, 0.1257], ["C", 0.3333, 0.5, 0.1257], ["C", 0.5, 0.8333, 0.1257], ["C", 0.5, 0.3333, 0.1257], ["C", 0.6667, 0.6667, 0.1257], ["C", 0.8333, 0.0, 0.1257], ["C", 0.6667, 0.1667, 0.1257], ["C", 0.8333, 0.5, 0.1257], ["C", 0.0, 0.8333, 0.1257], ["C", 0.0, 0.3333, 0.1257], ["Si", 0.1667, 0.6667, 0.1676], ["Si", 0.3333, 0.0, 0.1676], ["Si", 0.1667, 0.1667, 0.1676], ["Si", 0.3333, 0.5, 0.1676], ["Si", 0.5, 0.8333, 0.1676], ["Si", 0.5, 0.3333, 0.1676], ["Si", 0.6667, 0.6667, 0.1676], ["Si", 0.8333, 0.0, 0.1676], ["Si", 0.6667, 0.1667, 0.1676], ["Si", 0.8333, 0.5, 0.1676], ["Si", 0.0, 0.8333, 0.1676], ["Si", 0.0, 0.3333, 0.1676], ["C", 1.0, 0.5, 0.1815], ["C", 0.1667, 0.8333, 0.1815], ["C", 0.0, 0.0, 0.1815], ["C", 0.1667, 0.3333, 0.1815], ["C", 0.3333, 0.6667, 0.1815], ["C", 0.3333, 0.1667, 0.1815], ["C", 0.5, 0.5, 0.1815], ["C", 0.6667, 0.8333, 0.1815], ["C", 0.5, 1.0, 0.1815], ["C", 0.6667, 0.3333, 0.1815], ["C", 0.8333, 0.6667, 0.1815], ["C", 0.8333, 0.1667, 0.1815], ["Si", 1.0, 0.5, 0.2235], ["Si", 0.1667, 0.8333, 0.2235], ["Si", 0.0, 0.0, 0.2235], ["Si", 0.1667, 0.3333, 0.2235], ["Si", 0.3333, 0.6667, 0.2235], ["Si", 0.3333, 0.1667, 0.2235], ["Si", 0.5, 0.5, 0.2235], ["Si", 0.6667, 0.8333, 0.2235], ["Si", 0.5, 1.0, 0.2235], ["Si", 0.6667, 0.3333, 0.2235], ["Si", 0.8333, 0.6667, 0.2235], ["Si", 0.8333, 0.1667, 0.2235], ["C", 0.1667, 0.6667, 0.2375], ["C", 0.3333, 0.0, 0.2375], ["C", 0.1667, 0.1667, 0.2375], ["C", 0.3333, 0.5, 0.2375], ["C", 0.5, 0.8333, 0.2375], ["C", 0.5, 0.3333, 0.2375], ["C", 0.6667, 0.6667, 0.2375], ["C", 0.8333, 0.0, 0.2375], ["C", 0.6667, 0.1667, 0.2375], ["C", 0.8333, 0.5, 0.2375], ["C", 0.0, 0.8333, 0.2375], ["C", 0.0, 0.3333, 0.2375], ["H", 0.1667, 0.6667, 0.2612], ["H", 0.3333, 0.0, 0.2612], ["H", 0.1667, 0.1667, 0.2612], ["H", 0.3333, 0.5, 0.2612], ["H", 0.5, 0.8333, 0.2612], ["H", 0.5, 0.3333, 0.2612], ["H", 0.6667, 0.6667, 0.2612], ["H", 0.8333, 0.0, 0.2612], ["H", 0.6667, 0.1667, 0.2612], ["H", 0.8333, 0.5, 0.2612], ["H", 0.0, 0.8333, 0.2612], ["H", 0.0, 0.3333, 0.2612], ["O", 0.8553, 0.1763, 0.6449], ["Zr", 0.3456, 0.1651, 0.7789], ["O", 0.6302, 0.9256, 0.8147], ["Al", 0.1969, 0.6917, 0.6677], ["N", 0.4943, 0.1843, 0.9149], ["N", 0.1941, 0.0173, 0.9174], ["Zr", 0.8497, 0.8249, 0.671], ["Al", 0.508, 0.3371, 0.9391], ["N", 0.4644, 0.819, 0.7587], ["Al", 0.3923, 0.6827, 0.7285], ["Zr", 0.0046, 0.2748, 0.6749], ["N", 0.6606, 0.8262, 0.9621], ["Al", 0.9701, 0.3221, 0.94], ["Al", 0.6688, 0.6738, 0.7223], ["N", 0.1608, 0.3466, 0.9599], ["O", 0.8789, 0.9012, 0.8078], ["O", 0.9653, 0.712, 0.8059], ["Al", 0.4873, 0.8014, 0.9465], ["Zr", 0.5228, 0.025, 0.8335], ["Al", 0.5699, 0.5399, 0.7811], ["N", 0.3556, 0.1936, 0.6476], ["O", 0.4535, 0.2885, 0.8165], ["O", 0.6966, 0.5015, 0.7988], ["Al", 0.6789, 0.6724, 0.9454], ["O", 0.3627, 0.8131, 0.821], ["Al", 0.9609, 0.716, 0.877], ["O", 0.3404, 0.6454, 0.9641], ["N", 0.194, 0.9872, 0.7987], ["O", 0.6447, 0.7987, 0.6483], ["Zr", 0.8177, 0.9988, 0.9286], ["O", 0.343, 0.7221, 0.6937], ["Zr", 0.1663, 0.8093, 0.8262], ["O", 0.8317, 0.3557, 0.9165], ["Al", 0.5402, 0.0178, 0.7587], ["O", 0.8273, 0.6623, 0.9646], ["O", 0.1844, 0.8177, 0.6448], ["O", 0.9146, 0.0775, 0.8504], ["O", 0.5969, 0.3084, 0.6942], ["O", 0.2082, 0.2133, 0.8599], ["O", 0.9727, 0.7078, 0.754], ["O", 0.6558, 0.5134, 0.9221], ["O", 0.0515, 0.644, 0.6937], ["O", 0.2334, 0.3324, 0.6925], ["O", 0.3412, 0.3336, 0.9226], ["O", 0.6595, 0.7816, 0.8579], ["Zr", 0.9037, 0.5229, 0.7837], ["Al", 0.4688, 0.7609, 0.7978], ["Al", 0.0265, 0.4914, 0.8422], ["N", 0.4842, 0.5894, 0.7079], ["Zr", 0.6102, 0.6275, 0.8845], ["O", 0.8429, 0.1671, 0.9624], ["Zr", 0.1873, 0.438, 0.7858], ["O", 0.9709, 0.4808, 0.9618], ["Al", 0.3175, 0.3317, 0.6592], ["O", 0.3633, 0.1794, 0.9654], ["N", 0.4616, 0.9536, 0.9593], ["O", 0.6811, 0.3413, 0.6427], ["O", 0.0897, 0.3864, 0.8558], ["O", 0.2434, 0.1986, 0.74], ["O", 0.323, 0.6526, 0.6437], ["O", 0.8515, 0.4166, 0.8261], ["Al", 0.8312, 0.5096, 0.9375], ["Al", 0.0448, 0.2248, 0.8727], ["O", 0.9417, 0.9666, 0.7528], ["O", 0.984, 0.9905, 0.645], ["Al", 0.5207, 0.199, 0.6614], ["O", 0.2704, 0.4976, 0.745], ["N", 0.1977, 0.263, 0.8016], ["O", 0.4661, 0.5032, 0.6458], ["O", 0.6811, 0.0416, 0.9066], ["Al", 0.3526, 0.3732, 0.8299], ["O", 0.9642, 0.6946, 0.9165], ["Zr", 0.8283, 0.5017, 0.6746], ["O", 0.7319, 0.8535, 0.7082], ["Zr", 0.0783, 0.0557, 0.8244], ["O", 0.5227, 0.0955, 0.7942], ["N", 0.0032, 0.0016, 0.9582], ["O", 0.5018, 0.5037, 0.9653], ["Zr", 0.3236, 0.13, 0.8846], ["N", 0.0073, 0.1965, 0.9126], ["O", 0.0445, 0.9123, 0.7028], ["Al", 0.9898, 0.7351, 0.7159], ["O", 0.6344, 0.2154, 0.861], ["O", 0.9835, 0.3805, 0.7656], ["O", 0.5143, 0.0417, 0.6463], ["O", 0.7319, 0.1006, 0.7445], ["O", 0.4731, 0.6476, 0.9194], ["Al", 0.9002, 0.8051, 0.7767], ["O", 0.1639, 0.3279, 0.6413], ["Al", 0.8141, 0.9984, 0.7324], ["Al", 0.6663, 0.1996, 0.9017], ["O", 0.0687, 0.6507, 0.861], ["O", 0.0134, 0.4981, 0.6461], ["O", 0.4688, 0.1276, 0.7435], ["O", 0.3413, 0.9932, 0.8554], ["O", 0.7763, 0.5908, 0.866], ["O", 0.1144, 0.5705, 0.8071], ["Al", 0.3432, 0.3995, 0.7252], ["O", 0.4962, 0.4032, 0.7507], ["O", 0.8964, 0.3439, 0.7004], ["O", 0.774, 0.7969, 0.9138], ["O", 0.7049, 0.6966, 0.762], ["N", 0.7981, 0.6364, 0.7032], ["Al", 0.3558, 0.0323, 0.9424], ["O", 0.0542, 0.8855, 0.8562], ["O", 0.1693, 0.8548, 0.9635], ["N", 0.4256, 0.5604, 0.8021], ["O", 0.4882, 0.4451, 0.8598], ["O", 0.7525, 0.3788, 0.7495], ["N", 0.8372, 0.6598, 0.6458], ["Al", 0.0803, 0.0635, 0.7246], ["Al", 0.5819, 0.3104, 0.7323], ["Al", 0.7694, 0.9199, 0.8342], ["O", 0.6664, 0.3649, 0.9634], ["Al", 0.8515, 0.2947, 0.7379], ["O", 0.9633, 0.1278, 0.7093], ["Al", 0.0432, 0.8632, 0.9385], ["Al", 0.1505, 0.1819, 0.9365], ["Zr", 0.6621, 0.4088, 0.8394], ["Al", 0.3439, 0.4879, 0.9432], ["Al", 0.4653, 0.6639, 0.6694]]}, "definitions": "The barrier for holes is the channel's valence edge less the insulator's, and that for electrons is the insulator's conduction edge less the channel's. By our own rule, the glass's valence edge passes over one filled level for every 20 anions, which in oxides usually puts it 0.2 to 0.7 eV under the highest, and with nitrogen can put it further. Its conduction edge passes over up to as many empty levels that are spread over fewer than ten atoms.", "run_times": ["r²SCAN and HSE06 on the channel's crystal (8 atoms): 8 s on 16 vCPUs (Intel Xeon).", "melt, quench and vibrations of the glass with PET-MAD, 6 runs (115 atoms): 2,243 to 3,361 s each on 4 vCPUs (AMD EPYC).", "r²SCAN relaxation of the glass in the DFT code, 6 runs (115 atoms): 124 to 427 s each on 16 vCPUs (AMD EPYC).", "levels of the glass in the DFT code, once with HSE06 and twice with dielectric-dependent PBE0, 6 runs (115 atoms): 169 to 324 s each on 16 vCPUs (AMD EPYC, Intel Xeon).", "melt and quench of the insulator on the channel with PET-MAD, 10 runs (289 atoms): 1,290 to 4,561 s each on 16 vCPUs (AMD EPYC).", "r²SCAN relaxation of the stack in the DFT code, 10 runs (385 atoms): 181 to 527 s each on 16 vCPUs (AMD EPYC, Intel Xeon)."]}